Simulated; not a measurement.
{"formula": "CaSnSiO5", "space_group": "C2/c", "property": "relaxed structure and ground state", "method": {"name": "optB88-vdW", "program": "VASP 6.6.1", "in_general": "The crystal is relaxed with density functional theory in VASP, a plane-wave PAW code, using optB88-vdW, a nonlocal van der Waals functional, with spin. DFT starts from a learned potential's guess (PET-MAD or PET-OMat) where that lies near the starting structure, and from the starting structure too where the guess goes far. A few collinear magnetic orders are tried wherever a moment survives, and the relaxation keeps the starting symmetry unless such an order lowers it. All this is at 0 K, for perfectly ordered crystals, without zero-point energy, spin–orbit coupling or a Hubbard U. VASP gives the energies, forces and stresses, and our own optimiser moves the atoms and the cell, with the stress corrected for the finite cutoff."}, "values": {"volume_Å3_per_atom": 12.42, "density_g_per_cm3": 4.46, "formation_energy_eV_per_atom": -2.725, "band_gap_eV": 3.39, "least_direct_gap_eV": 3.42, "magnetic_order": "none"}, "structure": {"cell": {"a": 6.715, "b": 8.973, "c": 7.185, "beta": 113.34}, "sites": [["Ca", "4e", 0, 0.3383, 0.25], ["Sn", "4a", 0, 0, 0], ["Si", "4e", 0, 0.6814, 0.25], ["O", "4e", 0, 0.0904, 0.25], ["O", "8f", 0.1126, 0.2132, 0.6293], ["O", "8f", 0.173, 0.4336, 0.9157]], "relaxed_in": "optB88-vdW", "starting_structure": "a measured one from the Crystallography Open Database", "before_relaxation": {"space_group": "C2/c", "cell": {"a": 6.668, "b": 8.89, "c": 7.152, "beta": 113.36}, "sites": [["Ca", "4e", 0, 0.3372, 0.25], ["Sn", "4a", 0, 0, 0], ["Si", "4e", 0, 0.6815, 0.25], ["O", "4e", 0, 0.087, 0.25], ["O", "8f", 0.112, 0.2116, 0.63], ["O", "8f", 0.176, 0.4321, 0.9147]]}}, "measured": ["Measured at an unlisted temperature: a = 6.668 Å, b = 8.890 Å, c = 7.152 Å and β = 113.36° (Rath et al., American Mineralogist 88, 293, 2003; COD 9002892). The relaxed volume is 2.1% larger. In the measured cell, the relaxed fractional coordinates put every atom within 0.03 Å of its measured place."], "notes_on_the_results": {"notes": ["Relaxed CaSnSiO₅: space group C2/c, 16 atoms in the primitive cell, 12.42 Å³ per atom, 4.46 g/cm³", "Neighbours: Ca has 9 O (5 at 2.22 to 2.44, 2 at 2.76 and 2 at 3.17 Å) and 1 Si at 3.08 Å [4 more O at 3.78 to 3.88 Å]. Sn has 6 O (2 at 1.97, 2 at 2.12 and 2 at 2.13 Å) [SnO₆ octahedron, angles 84 to 96°]. Si has 4 O at 1.65 Å [SiO₄ tetrahedron, angles 103 to 113°]. O1 has 2 Sn at 1.97 Å (131° apart) and 1 Ca at 2.22 Å. O2 has 1 Si at 1.65 Å, 1 Sn at 2.13 Å (Si–O–Sn 126°) and 2 Ca at 2.44 and 2.76 Å. O3 has 1 Si at 1.65 Å, 1 Sn at 2.12 Å (Si–O–Sn 137°) and 2 Ca at 2.42 and 3.17 Å. The shortest Sn–Si distance is 3.38 Å, Ca–Sn 3.44 Å and Sn–Sn 3.59 Å.", "Formation energy: −2.725 eV per atom, from fcc Ca (space group Fm-3m), grey Sn (space group Fd-3m), Si (space group Fd-3m) and O₂ molecules.", "Magnetism: no moments survive from a start with parallel spins.", "Band gap (optB88-vdW): 3.39 eV, indirect, from the zone-boundary point k = (0.5, 0.5, 0) to Γ. The least direct gap is 3.42 eV, at Γ. Here k is in the reciprocal axes of the conventional cell."]}, "run_times": {"this_calculation": ["VASP, optB88-vdW single point, 2 runs (16 atoms): 49 s (24 k-points, spin-polarised, light settings) and 76 s (96 k-points) on 32 vCPUs (AMD EPYC).", "The learned potential PET-OMat, finite-difference Hessian to precondition DFT's relaxation (16 atoms): 13 s on 4 vCPUs (AMD EPYC).", "VASP, optB88-vdW relaxation (16 atoms, 24 k-points, 3 steps): 2.0 min on 32 vCPUs (AMD EPYC).", "VASP, optB88-vdW single point with band energies (16 atoms, 48 k-points, bands at 159 k-points): 3.0 min on 32 vCPUs (AMD EPYC).", "Together these used 3.8 vCPU-hours."]}}